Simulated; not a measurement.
{"formula": "Li3CaVN3", "space_group": "R-3", "property": "spin–orbit splittings at the band edges", "method": {"name": "r²SCAN with spin–orbit coupling", "program": "dft", "known_error": "In our tests on 11 semiconductors with no atom heavier than tellurium, r²SCAN's split-off energies were typically 5% under the measured ones (in Carrier and Wei, arXiv:cond-mat/0403409), while its gaps are usually too narrow, and its spin splittings have had only one test against measurement (Sakano et al., arXiv:1205.3005)."}, "notes": ["The bands, and so the gap, were made self-consistent with spin–orbit coupling, with no atom moved.", "The crystal has an inversion, which with time reversal keeps every level twofold, so no band's spins are split.", "Coordinates of k are in the reciprocal axes of the conventional cell.", "The remaining notes are on the crystal's structure and ground state.", "The gap in r²SCAN is typically 20 to 30% too narrow, by our tests."], "structure": {"cell": {"a": 5.782, "c": 18.689}, "sites": [["Li", "18f", 0.0276, 0.3995, 0.37], ["Ca", "6c", 0, 0, 0.1598], ["V", "6c", 0, 0, 0.4325], ["N", "18f", 0.0061, 0.303, 0.5883]], "relaxed_in": "r²SCAN", "starting_structure": "a calculated one from the Open Quantum Materials Database"}, "values": {"r²SCAN_gap_without_the_coupling_eV": 2.64, "r²SCAN_gap_with_the_coupling_eV": 2.64, "valence_top_at": "zone-boundary point k = (0.5, 0, 0.5)", "conduction_bottom_at": "Γ", "valence_spin_splitting_meV": 0, "valence_spin_splitting_coefficient_α_eV_Å": 0, "conduction_spin_splitting_meV": 0, "conduction_spin_splitting_coefficient_α_eV_Å": 0}, "ground_state": {"method": "r²SCAN", "program": "dft", "energy_above_hull_meV_per_atom": 21, "magnetic_order": "none"}, "notes_on_the_results": {"notes": ["Without the coupling, neither edge is a threefold level that lies clear of the other bands, so no split-off energy is given."]}, "run_times": {"this_property": ["r²SCAN+SOC single point with band energies (16 atoms, 4×4×4 k-mesh, with a search for the band edges over many further k-points): 14 s on 16 vCPUs (Intel Xeon)."]}}